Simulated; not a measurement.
{"material": "amorphous TeO₂", "defect": "F in place of O", "method": "These results are calculated by density functional theory, in the hybrid HSE06 unless a key names another functional. The film is modelled by 6 periodic cells, with no surface, which were chosen from 8 for a low energy and a wide gap. First the learned potential PET-MAD-S 1.6 quenched them from the melt at about 50 K/ps, with springs to keep hot anions from pairing. r²SCAN then aged each by keeping whichever of over 100 local disturbances lowered it, and r²SCAN+rVV10 relaxed it to zero stress. Plain r²SCAN then relaxed its atoms once more. Each site is a random O atom of a cell. The film only relaxes about the defect, and isn't melted or annealed with it, so an impurity that was there during growth may be bonded otherwise. Our plane-wave PAW DFT code relaxed each charge at fixed volume and spin, first in r²SCAN (500 eV) from distorted starts and from the neighbouring charges' structures, and then in HSE06 (450 eV) from the best of those, at Γ. Spin–orbit coupling and zero-point motion are left out. Charged cells have Kumagai and Oba's correction, and vertical levels that of Gake et al., both in our own code, with the film's dielectric constants from perturbation theory in r²SCAN, at Γ in one to three of its cells.", "known_error": "In our tests, mostly on vacancies, H and main-group guests in oxides and nitrides, a site's thermodynamic level in HSE06 moved by 0.05 eV in VASP at the same structures (root mean square), by 0.2 in a cell four times as large, and by 0.2 with 60% more starts, which moved a mean of six sites by 0.1. Most hardly moved, and a few by 1 eV or more. Those starts moved HSE06's vertical levels by 0.4 eV, and formation energies in both HSE06 and r²SCAN by 0.2, apart from two sites in Si₃N₄. Where we compared them, HSE06's gaps of such cells lay from about 1.5 eV under measured ones (SiO₂ and AlN) to about 1 over (Nb₂O₅), so whether a level near an edge is in a real film's gap isn't settled.", "check_against_measurements": "In HSE06, eleven vertical levels in amorphous oxides were 0.9 eV from measured absorption, photoemission and detrapping energies (root mean square), which misses our bar of 0.6, though an absorption also has the attraction that these leave out. The error in a change was 1.2 eV, against 2.1 for predicting none. HSE06's thermodynamic levels in two silicate glasses failed against redox potentials in melts: under 80% of pairs were in order, and changes were worse than predicting none. A melt compensates each charge and these cells don't, and the errors follow the defect's charge, by about 1 eV for each unit.", "definitions": "A level is the Fermi level at which two relaxed charges are equal in energy, whatever barrier lies between them. A vertical level keeps the atoms of its first charge, and has no attraction between electron and hole. Each method's edges are its own highest filled and lowest empty levels of the same cell with nothing added. They can be tail states, and they and the film's own traps can lie on the miscoordinated atoms that a fast quench leaves. U is the level at which a charge gains an electron less that at which it loses one. It is given only at sites where every carrier is on or beside the defect, so its mean needn't be the difference of the mean levels. A carrier counts as spread if under about half of it lies in a sphere of 15 atoms' volume. So small a cell can't hold a shallow, hydrogen-like state. A state with no unpaired electron is spin-restricted. Each method has its own state of each charge, which is the lowest that it found, except that one with a spread carrier has to be 0.7 eV lower to count, and one with a carrier trapped elsewhere 0.5 eV. Charges that weren't tried can be lower, as the film itself can trap further carriers. A bond is any contact within 0.45 Å of the covalent radii's sum that no third atom bridges at over 80°. Formation energies have the Fermi level at the method's own valence edge, and exchange atoms with F₂ molecules and O₂ molecules. They leave out what the glass itself gained, where undoing the defect shows a gain. An atom's spin or share is that in its Voronoi cell.", "charges_tried": ["+1", "0", "−1"], "site": "1 of 6", "place_angstrom": [2.45, 9.65, 5.96], "bonds_of_the_O_that_was_there_in_r2scan": "Te at 1.93, Te at 1.99 Å", "the_host_cells_atoms_by_number_of_bonds_in_r2scan": {"O": {"1": 5, "2": 60, "3": 3}, "Te": {"3": 7, "4": 22, "5": 5}}, "structure_before_relaxing_made_from_the_r2scan_host": {"lattice_angstrom": [[11.894, 0.206, -0.217], [0.2, 11.79, -0.19], [-0.205, -0.193, 11.288]], "positions_angstrom": {"O1": [2.21, 4.46, 8.85], "O2": [6.53, 3.97, 1.9], "O3": [2.12, 2.69, 11.15], "O4": [11.1, 4.99, 8.81], "O5": [1.44, 1.17, 5.72], "O6": [6.13, 6.05, 4.78], "O7": [7.76, 10.68, 8.8], "O8": [3.47, 2.15, 4.01], "O9": [0.58, 11.64, 7.72], "O10": [4.04, 11.65, 2.13], "O11": [8.65, 6.11, 3.17], "O12": [6.96, 3.27, 10.67], "O13": [4.02, 6.39, 2.99], "O14": [11.91, 0.46, 3.12], "O15": [9.44, 11.64, 6.74], "O16": [11.29, 5.14, 3.7], "O17": [0.77, 2.65, 7.85], "O18": [10.37, 1.85, 8.34], "O19": [0.16, 1.11, 0.31], "O20": [1.53, 3.84, 5.08], "O21": [10.09, 8.66, 6.51], "O22": [5.46, 8.02, -0.39], "O23": [8.98, 9.39, 4.26], "O24": [7.73, 1.47, 8.66], "O25": [0.63, 7.56, 5.93], "O26": [10.71, 2.7, 3.74], "O27": [9.39, 2.39, 10.83], "O28": [6.33, 3.64, 8.11], "O29": [0.35, 8.3, 0.06], "O30": [11.64, 10.17, 4.73], "O31": [12.02, 7.44, 8.4], "O32": [8.0, 5.2, 6.69], "O33": [4.45, 2.4, 1.49], "O34": [3.13, 10.97, 8.52], "O35": [6.31, 9.31, 4.56], "O36": [0.74, 5.66, 11.02], "O37": [1.7, 5.24, 2.71], "O38": [11.4, 3.94, 1.26], "O39": [6.12, 10.71, 0.48], "O40": [1.03, 10.29, 10.0], "O41": [5.08, 10.09, 6.92], "O42": [4.25, 8.02, 4.93], "O43": [8.81, 5.07, 0.49], "O44": [7.54, 7.85, 6.52], "O45": [4.6, 9.09, 2.47], "O46": [10.01, 6.34, 5.62], "O47": [10.79, 3.91, 6.27], "O48": [5.95, 3.59, 5.44], "O49": [4.11, 0.69, 6.38], "O50": [7.52, 6.53, 9.45], "O51": [8.77, 10.65, 0.3], "O52": [3.41, 1.8, 8.74], "O53": [6.19, 1.81, 3.61], "O54": [4.81, 6.1, 9.04], "O55": [1.64, 10.48, 1.33], "O56": [2.61, 7.63, 10.27], "O57": [3.59, 5.32, 0.14], "O58": [3.02, 0.16, 11.17], "O59": [1.59, 7.94, 3.24], "O60": [7.55, 11.6, 4.53], "O61": [8.55, 2.24, 5.02], "O62": [9.66, 8.86, 9.7], "O63": [9.25, 0.77, 2.26], "O64": [7.17, 1.32, 0.73], "O65": [2.77, 7.43, 7.61], "O66": [7.71, 7.5, 0.85], "O67": [11.44, 9.77, 2.12], "Te68": [6.1, 5.13, 6.54], "Te69": [9.26, 6.58, 1.53], "Te70": [10.16, 0.87, 3.9], "Te71": [7.91, 9.32, 10.11], "Te72": [1.35, 8.66, 7.29], "Te73": [10.76, 8.46, 4.71], "Te74": [4.12, 7.83, 9.1], "Te75": [2.84, 1.34, 1.45], "Te76": [12.37, 4.76, 7.45], "Te77": [7.64, 11.56, 1.57], "Te78": [4.21, 9.98, 5.25], "Te79": [1.49, 0.18, 9.62], "Te80": [2.44, 6.72, 0.54], "Te81": [5.63, 7.49, 3.6], "Te82": [6.3, 6.21, 10.78], "Te83": [2.8, 2.44, 5.76], "Te84": [0.64, 3.61, 3.24], "Te85": [5.13, 3.34, 3.06], "Te86": [1.01, 10.26, 3.34], "Te87": [6.88, 1.57, 5.43], "Te88": [11.19, 6.9, 9.94], "Te89": [11.53, 1.53, 6.77], "Te90": [3.37, 3.54, 10.01], "Te91": [9.76, 4.54, 4.77], "Te92": [4.47, 0.24, 8.17], "Te93": [7.79, 9.93, 5.64], "Te94": [7.96, 3.34, 9.02], "Te95": [9.04, 7.0, 7.18], "Te96": [11.92, 10.37, 0.14], "Te97": [2.41, 6.52, 4.06], "Te98": [9.42, 11.98, 8.54], "Te99": [8.15, 3.11, 1.05], "Te100": [4.36, 10.14, 0.96], "Te101": [11.28, 2.83, 10.88], "F102": [2.45, 9.65, 5.96]}}, "gap_in_hse06_ev": 4.0, "gap_in_r2scan_ev": 3.18, "levels": [{"charges": "+1/0", "above_valence_edge_in_hse06_ev": 3.33, "below_conduction_edge_in_hse06_ev": 0.67, "above_valence_edge_in_r2scan_ev": 2.75, "notes_on_hse06": ["Here the spin changes on the atoms beside the F, and hardly on the F itself."]}, {"charges": "0/−1", "above_valence_edge_in_hse06_ev": 1.73, "below_conduction_edge_in_hse06_ev": 2.27, "above_valence_edge_in_r2scan_ev": 1.28, "notes_on_hse06": ["Here the spin changes on the atoms beside the F, and hardly on the F itself."]}, {"charges": "+1/−1", "above_valence_edge_in_hse06_ev": 2.53, "below_conduction_edge_in_hse06_ev": 1.47, "above_valence_edge_in_r2scan_ev": 2.02}], "vertical_levels": [{"from_charge": "0", "to_charge": "+1", "above_valence_edge_in_hse06_ev": 0.23, "below_conduction_edge_in_hse06_ev": 3.77}, {"from_charge": "0", "to_charge": "−1", "above_valence_edge_in_hse06_ev": 3.07, "below_conduction_edge_in_hse06_ev": 0.93}, {"from_charge": "−1", "to_charge": "0", "above_valence_edge_in_hse06_ev": 0.69, "below_conduction_edge_in_hse06_ev": 3.31}], "u_by_charge_in_hse06_ev": {"0": -1.6}, "states_in_hse06": [{"charge": "+1", "unpaired_electrons": 0, "lowest_of_the_charges_tried_at_fermi_levels": "below 2.53 eV", "formation_energy_in_hse06_ev": -3.17, "formation_energy_in_r2scan_ev": -2.67, "correction_included_in_hse06_ev": 0.06, "bonds_of_the_added_F": "Te at 2.04 Å", "unpaired_electrons_tried_in_either_method": [0], "starts": {"HSE06": 3, "r²SCAN": 10}, "largest_force_ev_per_angstrom": 0.019, "relaxed_positions_of_atoms_that_moved_over_0.15_angstrom": {"O6": [5.97, 6.05, 4.87], "O50": [7.54, 6.69, 9.44], "Te72": [1.13, 8.53, 7.49], "Te78": [4.41, 10.04, 5.16]}}, {"charge": "0", "unpaired_electrons": 1, "carriers": "on or beside the defect", "formation_energy_in_hse06_ev": 0.16, "formation_energy_in_r2scan_ev": 0.08, "bonds_of_the_added_F": "Te at 2.00 Å", "atoms_with_most_spin": [{"atom": "Te72", "spin": 0.63, "from_the_added_atom_angstrom": 2.6, "bonds": "O at 1.88, O at 1.95 Å"}, {"atom": "O65", "spin": 0.11, "from_the_added_atom_angstrom": 3.4, "bonds": "Te at 1.80 Å"}], "other_minima": [{"uncorrected_energy_over_this_in_hse06_ev": -0.45, "unpaired_electrons": 1, "carriers": "some trapped elsewhere in the film"}, {"uncorrected_energy_over_this_in_hse06_ev": 0.09, "unpaired_electrons": 1}], "unpaired_electrons_tried_in_either_method": [1], "starts": {"HSE06": 3, "r²SCAN": 16}, "largest_force_ev_per_angstrom": 0.042, "relaxed_positions_of_atoms_that_moved_over_0.15_angstrom": {"O2": [6.46, 3.97, 1.76], "O4": [11.25, 5.08, 8.88], "O6": [5.84, 6.12, 4.98], "O7": [8.06, 10.27, 8.75], "O11": [8.64, 5.8, 3.16], "O22": [5.13, 7.79, -0.1], "O24": [7.79, 1.16, 8.82], "O25": [0.54, 7.64, 6.04], "O28": [6.47, 3.27, 7.9], "O29": [0.53, 8.33, 0.03], "O31": [11.83, 7.58, 8.46], "O32": [7.85, 5.29, 6.82], "O36": [0.99, 5.76, 11.04], "O42": [4.17, 8.2, 4.88], "O44": [7.51, 7.92, 6.38], "O48": [6.12, 3.6, 5.24], "O50": [7.35, 7.17, 9.56], "O51": [8.81, 10.86, 0.32], "O54": [5.05, 5.95, 9.08], "O56": [2.65, 7.37, 9.77], "O57": [3.75, 5.26, 0.09], "O62": [9.69, 8.64, 10.28], "O63": [9.18, 0.94, 2.34], "O65": [3.21, 6.75, 7.16], "O66": [7.63, 7.47, 1.05], "Te68": [6.0, 4.95, 6.53], "Te71": [7.94, 9.22, 10.34], "Te72": [0.95, 8.64, 7.59], "Te74": [4.12, 7.5, 8.52], "Te78": [4.36, 10.12, 5.12], "Te80": [2.84, 6.86, 0.26], "Te88": [11.34, 6.86, 10.15], "Te94": [8.02, 3.06, 8.94], "Te98": [9.52, 11.75, 8.55], "F102": [2.55, 9.84, 5.92]}}, {"charge": "−1", "unpaired_electrons": 0, "carriers": "on or beside the defect", "lowest_of_the_charges_tried_at_fermi_levels": "above 2.53 eV", "formation_energy_in_hse06_ev": 1.89, "formation_energy_in_r2scan_ev": 1.37, "correction_included_in_hse06_ev": 0.02, "bonds_of_the_added_F": "Te at 2.01 Å", "shortest_new_or_shortened_unbridged_contacts_between_the_films_cations": ["Te72–Te74 at 3.07 Å"], "other_minima": [{"uncorrected_energy_over_this_in_hse06_ev": 0.1, "unpaired_electrons": 0, "carriers": "some trapped elsewhere in the film"}], "unpaired_electrons_tried_in_either_method": [0, 2], "starts": {"HSE06": 3, "r²SCAN": 22}, "largest_force_ev_per_angstrom": 0.016, "relaxed_positions_of_atoms_that_moved_over_0.15_angstrom": {"O1": [2.21, 4.33, 8.95], "O6": [5.93, 6.05, 4.88], "O7": [8.03, 10.3, 8.74], "O11": [8.65, 5.91, 3.15], "O22": [5.04, 7.75, -0.06], "O24": [7.77, 1.18, 8.83], "O28": [6.49, 3.33, 7.94], "O29": [0.55, 8.35, -0.01], "O36": [1.0, 5.74, 11.07], "O41": [5.13, 10.2, 6.82], "O44": [7.55, 7.87, 6.31], "O50": [7.23, 7.25, 9.43], "O51": [8.81, 10.85, 0.3], "O54": [4.93, 5.96, 9.04], "O56": [2.61, 7.25, 9.67], "O57": [3.77, 5.23, 0.09], "O62": [9.64, 8.62, 10.21], "O63": [9.22, 0.9, 2.33], "O65": [3.28, 6.03, 6.92], "Te71": [7.9, 9.2, 10.31], "Te72": [1.05, 8.61, 7.57], "Te74": [3.78, 7.31, 8.1], "Te78": [4.42, 10.09, 5.08], "Te80": [2.9, 6.86, 0.19], "Te82": [6.09, 6.31, 10.59], "Te88": [11.38, 6.84, 10.13], "Te94": [8.03, 3.07, 8.99], "Te98": [9.48, 11.74, 8.55], "F102": [2.6, 9.82, 5.89]}}]}